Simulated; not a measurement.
{"formula": "Mg2Zr3NiIr2Al", "space_group": "Amm2", "property": "electric field gradients and quadrupole couplings", "method": {"name": "r²SCAN", "program": "our DFT code", "known_error": "These runs use's own PAW data, which differ from the ground state's."}, "notes": ["The gradients are for atoms at rest. Vzz is the tensor's principal value of largest size. A coupling is the size of eQVzz/h, for the isotope's tabulated quadrupole moment Q (Stone, IAEA, INDC(NDS)-0833, 2021). A site's number counts its element's sites in the structure's order.", "Spin–orbit coupling is left out, which can move the gradients at and beside Ir. In our tests it moved some heavy elements' by next to nothing, and Bi's in Bi₂Se₃ by over half."], "structure": {"cell": {"a": 3.464, "b": 12.599, "c": 7.294}, "sites": [["Mg", "4d", 0, 0.1208, 0], ["Zr", "2b", 0.5, 0, 0.303], ["Zr", "4e", 0.5, 0.2013, 0.6684], ["Ni", "2b", 0.5, 0, 0.8458], ["Ir", "4d", 0, 0.1651, 0.379], ["Al", "2a", 0, 0, 0.6268]], "relaxed_in": "r²SCAN", "starting_structure": "a calculated one from the Open Quantum Materials Database"}, "values": {"sites": {"Mg": {"Vzz_1e21_V_per_m2": 0.65, "asymmetry": 0.77, "isotope": "25Mg", "quadrupole_coupling_size_MHz": 3.11, "highest_NQR_line_MHz": 0.855}, "Zr1": {"Vzz_1e21_V_per_m2": 8.8, "asymmetry": 0.05, "isotope": "91Zr", "quadrupole_coupling_size_MHz": 37.4, "highest_NQR_line_MHz": 11.2}, "Zr2": {"Vzz_1e21_V_per_m2": 5.89, "asymmetry": 0.21, "isotope": "91Zr", "quadrupole_coupling_size_MHz": 25.1, "highest_NQR_line_MHz": 7.46}, "Ni": {"Vzz_1e21_V_per_m2": 2.12, "asymmetry": 0.68, "isotope": "61Ni", "quadrupole_coupling_size_MHz": 8.3, "highest_NQR_line_MHz": 4.46}, "Ir": {"Vzz_1e21_V_per_m2": 31.6, "asymmetry": 0.43, "Vzz_axis": "along a", "isotope": "191Ir", "quadrupole_coupling_size_MHz": 624, "highest_NQR_line_MHz": 321}, "Al": {"Vzz_1e21_V_per_m2": -0.49, "asymmetry": 0.14, "isotope": "27Al", "quadrupole_coupling_size_MHz": 1.74, "highest_NQR_line_MHz": 0.52}}}, "ground_state": {"method": "r²SCAN", "program": "our DFT code", "energy_above_hull_meV_per_atom": 39, "magnetic_order": "none"}, "notes_on_the_results": {"notes": ["By Löwdin's projections in our DFT code, Ir's d orbitals hold 8.11 electrons, and dxy + dx²−y² − (dxz + dyz)/2 − dz² is +0.03, with z along the axis of Vzz. These counts move charge from anions to cations, so they compare only between sites with like neighbours, and to about 0.03 electron. A positive imbalance makes Vzz more positive, but uneven p orbitals, which aren't counted, often outweigh it.", "The gradient at Ir is less sure than the known error says.", "The gradient at Ni is less sure than the known error says. In our repeats of gradients over 0.3 × 10²¹ V/m² that passed our other checks, our DFT code's and VASP's sizes differed by over a quarter at 17 of 48 sites of Ni, against 4% of the sites of most other elements.", "At Mg, Zr1, Zr2, Ni and Al, a coarser mesh of k-points may change the gradient by up to a quarter, or by 0.04 × 10²¹ V/m² where it is small."]}, "run_times": {"this_property": ["Our DFT code, r²SCAN single point with electric field gradients (9 atoms, 2,496 k-points): 2.0 min on 4 vCPUs (Intel Xeon).", "Our DFT code, r²SCAN single point with electric field gradients on a coarser k-mesh as a check (9 atoms, 1,248 k-points): 1.9 min on 4 vCPUs (Intel Xeon).", "Our DFT code, r²SCAN single point (9 atoms, 576 k-points): 52 s on 4 vCPUs (AMD EPYC).", "Together these used 19 vCPU-minutes."]}}